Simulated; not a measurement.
{"formula": "C6H3Li2N3O7", "space_group": "P2_1", "property": "electronic permittivity and Born charges", "method": {"name": "HSE06 perturbation theory, with the ions held, on the structure from r²SCAN+rVV10", "program": "dft", "known_error": "In our tests of HSE06 on 19 crystals without moments, the electronic permittivity was typically 2% from the measured one, and at worst 35% too low, but no tested crystal was molecular or hydrogen-bonded."}, "notes": ["The indices and the reflectance, at normal incidence, hold well below the gap and above the vibrations, and the polarisability is by Clausius and Mossotti's relation. A single permittivity is a mean over directions, and the single index and the reflectance follow from the mean electronic permittivity. The principal indices are listed lowest first, and the birefringence is their spread.", "Tensors have x along a and y in the plane of a and b, and a Born tensor is that of the atom at its site's listed position, with a row for each direction of the field. An element's sites are numbered in the structure's order.", "The structure's stability wasn't tested in HSE06.", "The remaining notes are on the crystal's structure and ground state.", "The gap in r²SCAN+rVV10 is typically 20 to 30% too narrow, by our tests."], "caution": "The crystal's structure or ground state is in some doubt; see the notes after the results.", "structure": {"cell": {"a": 4.637, "b": 15.447, "c": 5.984, "beta": 96.22}, "sites": [["Li", "2a", 0.1692, 0, 0.3032], ["Li", "2a", 0.2663, 0.9301, 0.8617], ["C", "2a", -0.0008, 0.261, 0.0615], ["C", "2a", 0.1037, 0.1764, 0.1024], ["C", "2a", 0.0597, 0.3234, 0.8754], ["C", "2a", 0.1444, 0.6689, 0.5857], ["C", "2a", 0.2541, 0.7518, 0.6304], ["C", "2a", 0.2954, 0.1227, 0.9631], ["O", "2a", 0.0812, 0.8911, 0.1407], ["O", "2a", -0.0097, 0.4705, 0.4049], ["O", "2a", 0.3112, 0.0446, 1.0066], ["O", "2a", 0.2507, 0.3038, 0.744], ["O", "2a", 0.4282, 0.1602, 0.8147], ["O", "2a", 0.3659, 0.4154, 0.2729], ["O", "2a", 0.4146, 0.491, 0.5815], ["N", "2a", -0.0278, 0.6321, 0.7203], ["N", "2a", 0.1824, 0.7961, 0.8049], ["N", "2a", 0.2616, 0.4588, 0.4197], ["H", "2a", 0.2006, 0.6321, 0.4426], ["H", "2a", 0.3428, 0.2367, 0.7814], ["H", "2a", 0.4002, 0.7832, 0.5257]], "relaxed_in": "r²SCAN+rVV10", "starting_structure": "a measured one from the Crystallography Open Database"}, "values": {"electronic_permittivity": 2.57, "refractive_index": 1.6, "principal_refractive_indices": [1.47, 1.629, 1.702], "birefringence": 0.232, "reflectance_below_the_gap": 0.054, "electronic_polarisability_Å3_per_formula_unit": 17.5, "electronic_permittivity_tensor": [[2.48, 0, -0.37], [0, 2.65, 0], [-0.37, 0, 2.58]], "born_charges_e": [{"site": "Li1", "mean": 1.22, "tensor": [[1.12, 0.05, -0.1], [0.03, 1.48, -0.14], [0.05, 0.05, 1.07]]}, {"site": "Li2", "mean": 1.22, "tensor": [[1.15, -0.06, 0.02], [0.21, 1.48, -0.02], [-0.11, 0.1, 1.02]]}, {"site": "C1", "mean": -0.05, "tensor": [[-0.04, 0.23, 0.15], [0, 0.01, 0.23], [0.33, -0.13, -0.11]]}, {"site": "C2", "mean": -0.01, "tensor": [[0.04, -0.17, 0.31], [0.11, 0.02, -0.1], [0.15, 0.28, -0.09]]}, {"site": "C3", "mean": 1.81, "tensor": [[1.6, -0.49, -0.87], [-0.91, 2.13, -0.25], [-0.8, -0.39, 1.69]]}, {"site": "C4", "mean": 0.14, "tensor": [[-0.07, -0.43, -0.01], [-0.07, 0.2, 0.11], [0.23, 0.59, 0.27]]}, {"site": "C5", "mean": 0.1, "tensor": [[0.27, 0.42, 0.11], [0.01, 0.07, -0.1], [-0.15, -0.61, -0.04]]}, {"site": "C6", "mean": 1.75, "tensor": [[1.29, 0.04, -0.9], [0, 2.56, -0.53], [-0.92, -0.14, 1.42]]}, {"site": "O1", "mean": -1.32, "tensor": [[-0.95, -0.46, 0.13], [-0.61, -2.05, -0.25], [0.11, -0.31, -0.97]]}, {"site": "O2", "mean": -1.11, "tensor": [[-1.89, 0.2, -0.1], [0.21, -0.74, -0.16], [-0.12, -0.14, -0.71]]}, {"site": "O3", "mean": -1.35, "tensor": [[-0.79, 0.03, 0.16], [0.14, -2.37, 0.14], [0.21, -0.05, -0.88]]}, {"site": "O4", "mean": -1.34, "tensor": [[-1.32, 0.37, 0.67], [0.82, -1.49, -0.11], [0.53, 0.02, -1.22]]}, {"site": "O5", "mean": -1.38, "tensor": [[-1.13, -0.04, 0.58], [-0.18, -1.73, 0.69], [0.53, 0.29, -1.29]]}, {"site": "O6", "mean": -1.1, "tensor": [[-1.09, 0.31, 0.41], [0.42, -1.04, -0.75], [0.47, -0.61, -1.18]]}, {"site": "O7", "mean": -1.08, "tensor": [[-1.1, -0.15, -0.49], [-0.27, -0.85, -0.65], [-0.56, -0.51, -1.28]]}, {"site": "N1", "mean": -0.36, "tensor": [[-0.26, -0.05, -0.11], [0.03, -0.53, -0.15], [-0.07, 0.02, -0.29]]}, {"site": "N2", "mean": -0.35, "tensor": [[-0.34, 0.01, -0.11], [-0.13, -0.5, 0.06], [-0.11, 0.01, -0.2]]}, {"site": "N3", "mean": 2.03, "tensor": [[2.67, -0.36, 0.12], [-0.34, 1.29, 1.41], [0.17, 1.14, 2.14]]}, {"site": "H1", "mean": 0.15, "tensor": [[0.16, 0.01, -0.03], [-0.01, 0.18, -0.02], [-0.03, -0.08, 0.11]]}, {"site": "H2", "mean": 0.89, "tensor": [[0.51, -0.36, 0.05], [-0.55, 1.73, -0.29], [0.07, -0.19, 0.44]]}, {"site": "H3", "mean": 0.15, "tensor": [[0.16, -0.01, 0], [0.04, 0.15, 0.02], [0, 0.01, 0.13]]}]}, "ground_state": {"method": "r²SCAN+rVV10", "program": "dft", "energy_above_hull_meV_per_atom": 351, "magnetic_order": "none"}, "notes_on_the_results": {"notes": ["The remaining notes are on the crystal's structure and ground state.", "Its volume ends 5% smaller than in the measured structure from which it began."]}, "run_times": {"this_property": ["HSE06 single point (42 atoms, 8 k-points): 26 s on 16 vCPUs (Intel Xeon).", "HSE06 DFPT permittivity and Born charges with their ground state (42 atoms, 8 k-points, further k-points of its own for the field's response): 82 s on 16 vCPUs (Intel Xeon).", "Together these used 29 vCPU-minutes."]}}